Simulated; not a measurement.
{"formula": "BaVP", "space_group": "P4/nmm", "property": "magnetic moments under pressure", "method": {"name": "r²SCAN+rVV10, from cells of slightly less and more volume with the shape and atoms relaxed, at 0 K", "program": "dft", "known_error": "In our tests of r²SCAN on three strongly magnetic metals, the net moment's fall with pressure was within 12% of the measured one in two of them, but three times too small in YFe₂, and in 29 crystals whose d ln m/d ln V was 1 or more, another meta-GGA found no magnetic order in half, and typically differed by a factor of two in the rest."}, "notes": ["Its molecules, chains or layers are only weakly bound to one another, so the modulus, and any slope per GPa, is rough."], "caution": "The crystal's structure or ground state is in some doubt; see the notes after the results.", "values": {"log_moment_slope_with_log_volume": 1.63, "hydrostatic_bulk_modulus_GPa": 32.3}, "structure": {"origin_choice": 2, "cell": {"a": 3.879, "c": 10.648}, "sites": [["Ba", "2c", 0.25, 0.25, 0.2958], ["V", "2a", 0.75, 0.25, 0], ["P", "2c", 0.25, 0.25, 0.8608]], "relaxed_in": "r²SCAN+rVV10", "starting_structure": "a calculated one from the Alexandria database"}, "ground_state": {"method": "r²SCAN+rVV10", "program": "dft", "energy_above_hull_meV_per_atom": 92, "magnetic_order": "antiferromagnetic"}, "notes_on_the_results": {"notes": ["With 2% less and more volume (steps of 0.02 in ln V), and the shape and atoms relaxed, in the same magnetic order, the pressure changes by +0.68 and −0.61 GPa, which is a bulk modulus of 32.3 GPa. Each 1% of volume changes a by 0.24% and c by 0.52%.", "The integral of the spin density's size, which is 0.56 μB per atom, changes by −3.29% when squeezed and by +3.22% when stretched, so d ln m/d ln V is 1.63.", "The remaining notes are on the crystal's structure and ground state.", "Only some starts reach its moments, and DFT often gives such a metal moments that the real one lacks, so this one's may not be real."]}, "run_times": {"this_property": ["r²SCAN+rVV10 relaxation in a fixed cell, 5 runs (6 atoms, 588 k-points, spin-polarised): from 15 s (2 steps) to 36 s (3 steps) on 16 vCPUs (Intel Xeon), summing to 2.2 min."]}}